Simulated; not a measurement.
{"series": "direct exchange between the top two layers, as the strain changes (dopant: In; crystal: Si; face: (001)-2×1; cover: none)", "what_changes": "the strain", "about": "These values are gathered from the members' own records, and the series may have further members that aren't given here. A pair of members is compared in the methods that have both. The methods disagree on it if two put it in opposite orders, each by more than any stated margin, and it's otherwise too close to tell if one is within that margin. Signs are counted likewise. A percentage is null where the mean size is within the margin. Agreement between methods doesn't show that they're right.", "quantities": [{"quantity": "the barrier from the lowest earlier minimum on the surface to the saddle, in eV", "methods_and_checks": ["Plane-wave PAW DFT on slabs in the DFT code, with no zero-point terms. A learned potential proposed the structures, r²SCAN+rVV10 converged them, and any other method is a single point on those. This sort of step hasn't been checked against measurements. Where 17 of our saddles' energies from the gas were set against experiments, mostly for small molecules on silicon and metals, r²SCAN+rVV10 was off by 0.38 eV on average (70% of their mean size), and too low in 16. On the same structures the error was 0.30 eV (55%) in rev-vdW-DF2, 0.28 eV (51%) in RPBE. RPBE has no dispersion term, so can put a state that dispersion binds, as it does a large adsorbed molecule, far too high. The methods' agreement is therefore also counted without it."], "members": [{"member": "strained by −3.0% in its plane", "note": "Its own record lists a doubt.", "r²SCAN+rVV10": 0.68, "HSE06-D3(BJ)": 0.75, "rev-vdW-DF2": 0.49, "RPBE": 0.46}, {"member": "strained by −1.5% in its plane", "note": "Its own record lists a doubt.", "r²SCAN+rVV10": 0.87, "HSE06-D3(BJ)": 0.95, "rev-vdW-DF2": 0.61, "RPBE": 0.53}, {"member": "none", "note": "Its own record lists a doubt.", "r²SCAN+rVV10": 1.06, "HSE06-D3(BJ)": 1.15, "rev-vdW-DF2": 0.79, "RPBE": 0.71}, {"member": "strained by +1.5% in its plane", "r²SCAN+rVV10": 1.23, "HSE06-D3(BJ)": 1.34, "rev-vdW-DF2": 0.96, "RPBE": 0.87}, {"member": "strained by +3.0% in its plane", "note": "Its own record lists a doubt. In one of its states a bare dimer is flat, and the methods disagree on what that costs. The program warned of one of its states in rev-vdW-DF2.", "r²SCAN+rVV10": 1.19, "HSE06-D3(BJ)": 1.37, "rev-vdW-DF2": 0.86, "RPBE": 0.83}], "agreement": {"margin": 0.03, "all methods but RPBE": {"on_each_member's_sign": {"agree": 5, "disagree": 0}, "on_each_pair's_order": {"agree": 9, "disagree": 0, "too_close_to_tell": 1}}, "all methods": {"on_each_member's_sign": {"agree": 5, "disagree": 0}, "on_each_pair's_order": {"agree": 9, "disagree": 0, "too_close_to_tell": 1}}, "HSE06-D3(BJ) against r²SCAN+rVV10": {"on_each_member's_sign": {"agree": 5, "disagree": 0}, "on_each_pair's_order": {"agree": 9, "disagree": 0, "too_close_to_tell": 1}, "mean_difference": 0.106, "mean_absolute_difference_as_percent_of_the_mean_size": 10.5, "mean_absolute_difference_in_changes_between_members_as_percent_of_their_mean_size": 17.6}, "rev-vdW-DF2 against r²SCAN+rVV10": {"on_each_member's_sign": {"agree": 5, "disagree": 0}, "on_each_pair's_order": {"agree": 10, "disagree": 0}, "mean_difference": -0.264, "mean_absolute_difference_as_percent_of_the_mean_size": 26.2, "mean_absolute_difference_in_changes_between_members_as_percent_of_their_mean_size": 20.4}, "RPBE against r²SCAN+rVV10": {"on_each_member's_sign": {"agree": 5, "disagree": 0}, "on_each_pair's_order": {"agree": 10, "disagree": 0}, "mean_difference": -0.326, "mean_absolute_difference_as_percent_of_the_mean_size": 32.4, "mean_absolute_difference_in_changes_between_members_as_percent_of_their_mean_size": 21.1}}}, {"quantity": "the largest rise on the whole way from the reactants to the products, any desorption included, in eV", "methods_and_checks": ["Plane-wave PAW DFT on slabs in the DFT code, with no zero-point terms. A learned potential proposed the structures, r²SCAN+rVV10 converged them, and any other method is a single point on those. This sort of step hasn't been checked against measurements. Where 17 of our saddles' energies from the gas were set against experiments, mostly for small molecules on silicon and metals, r²SCAN+rVV10 was off by 0.38 eV on average (70% of their mean size), and too low in 16. On the same structures the error was 0.30 eV (55%) in rev-vdW-DF2, 0.28 eV (51%) in RPBE. RPBE has no dispersion term, so can put a state that dispersion binds, as it does a large adsorbed molecule, far too high. The methods' agreement is therefore also counted without it."], "members": [{"member": "strained by −3.0% in its plane", "note": "Its own record lists a doubt.", "r²SCAN+rVV10": 0.68, "HSE06-D3(BJ)": 0.75, "rev-vdW-DF2": 0.49, "RPBE": 0.46}, {"member": "strained by −1.5% in its plane", "note": "Its own record lists a doubt.", "r²SCAN+rVV10": 0.87, "HSE06-D3(BJ)": 0.95, "rev-vdW-DF2": 0.61, "RPBE": 0.53}, {"member": "none", "note": "Its own record lists a doubt.", "r²SCAN+rVV10": 1.06, "HSE06-D3(BJ)": 1.15, "rev-vdW-DF2": 0.79, "RPBE": 0.71}, {"member": "strained by +1.5% in its plane", "r²SCAN+rVV10": 1.23, "HSE06-D3(BJ)": 1.34, "rev-vdW-DF2": 0.96, "RPBE": 0.87}, {"member": "strained by +3.0% in its plane", "note": "Its own record lists a doubt. In one of its states a bare dimer is flat, and the methods disagree on what that costs. The program warned of one of its states in rev-vdW-DF2.", "r²SCAN+rVV10": 1.19, "HSE06-D3(BJ)": 1.37, "rev-vdW-DF2": 0.86, "RPBE": 0.83}], "agreement": {"margin": 0.03, "all methods but RPBE": {"on_each_member's_sign": {"agree": 5, "disagree": 0}, "on_each_pair's_order": {"agree": 9, "disagree": 0, "too_close_to_tell": 1}}, "all methods": {"on_each_member's_sign": {"agree": 5, "disagree": 0}, "on_each_pair's_order": {"agree": 9, "disagree": 0, "too_close_to_tell": 1}}, "HSE06-D3(BJ) against r²SCAN+rVV10": {"on_each_member's_sign": {"agree": 5, "disagree": 0}, "on_each_pair's_order": {"agree": 9, "disagree": 0, "too_close_to_tell": 1}, "mean_difference": 0.106, "mean_absolute_difference_as_percent_of_the_mean_size": 10.5, "mean_absolute_difference_in_changes_between_members_as_percent_of_their_mean_size": 17.6}, "rev-vdW-DF2 against r²SCAN+rVV10": {"on_each_member's_sign": {"agree": 5, "disagree": 0}, "on_each_pair's_order": {"agree": 10, "disagree": 0}, "mean_difference": -0.264, "mean_absolute_difference_as_percent_of_the_mean_size": 26.2, "mean_absolute_difference_in_changes_between_members_as_percent_of_their_mean_size": 20.4}, "RPBE against r²SCAN+rVV10": {"on_each_member's_sign": {"agree": 5, "disagree": 0}, "on_each_pair's_order": {"agree": 10, "disagree": 0}, "mean_difference": -0.326, "mean_absolute_difference_as_percent_of_the_mean_size": 32.4, "mean_absolute_difference_in_changes_between_members_as_percent_of_their_mean_size": 21.1}}}, {"quantity": "the reaction energy, in eV"}]}